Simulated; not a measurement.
{"formula": "Ag2Mo2O7", "space_group": "P-1", "property": "the electronic and static permittivities, Born charges and optical vibrations at Γ", "method": {"name": "the dielectric response, starting from the crystal as relaxed in r²SCAN+D4", "program": "our DFT code", "run_in": "r²SCAN+D4", "as_run": ["Our DFT code calculated the response to a field by perturbation theory in r²SCAN, and the vibrations at Γ from displacements in r²SCAN+D4, for the relaxed crystal."], "by_quantity": ["birefringence: r²SCAN, of the electrons alone, at long wavelengths; in size", "electronic permittivity: r²SCAN", "refractive index: r²SCAN, of the electrons alone, at long wavelengths"], "in_general": "Perturbation theory gives the electronic permittivity and, except in most magnets, the Born charges. Where it can't take the ground state's functional, another stands in. Harmonic vibrations give the ions' part. Against measurements, r²SCAN's electronic permittivity was typically 5% off (HSE06's 2%), at worst 31% high or 66% low, and the top frequency 3%. Across 120 crystals, r²SCAN's static permittivity was typically 4% off below 20, and 21% above. Our DFT code gives the electrons' response and force constants. A repeat uses VASP. Our own scripts take slopes where runs give only forces or Berry phases, impose symmetry and sum rules, find the modes, and apply Gonze and Lee's formulas."}, "notes": ["Our DFT code calculated the response to a field by perturbation theory in r²SCAN, and the vibrations at Γ from displacements in r²SCAN+D4, for the relaxed crystal."], "values": {"electronic_permittivity": "5.61 (in r²SCAN)", "static_permittivity": 16.0, "refractive_index": "2.368 (in r²SCAN)", "birefringence": "0.251 (in r²SCAN)", "lowest_optical_vibration_at_Γ_in_cm⁻¹": 41, "highest_vibration_at_Γ_without_the_longitudinal_shift_in_cm⁻¹": 924, "highest_vibration_at_Γ_with_the_longitudinal_shift_in_cm⁻¹": 942}, "structure": {"cell": {"a": 6.071, "b": 7.441, "c": 7.644, "alpha": 111.59, "beta": 92.2, "gamma": 113.83}, "sites": [["Ag", "2i", 0.1951, 0.2051, 0.2201], ["Ag", "2i", 0.2209, 0.7241, 0.5419], ["Mo", "2i", 0.245, 0.7332, 0.0484], ["Mo", "2i", 0.3309, 0.3276, 0.7458], ["O", "2i", 0.0748, 0.3793, 0.8907], ["O", "2i", 0.1476, 0.7612, 0.8462], ["O", "2i", 0.1655, 0.0514, 0.6628], ["O", "2i", 0.2545, 0.3954, 0.5639], ["O", "2i", 0.3541, 0.6354, 0.2678], ["O", "2i", 0.378, 0.9958, 0.2287], ["O", "2i", 0.4914, 0.33, 0.0301]], "relaxed_in": "r²SCAN+D4", "starting_structure": "a measured one from the Crystallography Open Database"}, "notes_on_the_results": {"notes": ["Electronic permittivity ε∞, with the ions held: principal values of 5.06, 5.50 and 6.26, with a mean of 5.61. Well below the gap and above the vibrations, the mean gives a refractive index of 2.368, and the birefringence is 0.251.", "Born charges in e, as means over directions, with their range over an element's sites: Ag +1.28 to +1.37, Mo +5.52 to +5.74, O −2.76 to −1.45.", "Static permittivity, with the ions free and the cell held: principal values of 10.3, 14.4 and 23.3, with a mean of 16.0. Of the 10.4 that the ions add to the mean, 2.22 comes from the vibration at 69 cm⁻¹ (kinetic energy 71% Ag, 15% Mo and 14% O), 1.30 from that at 219 cm⁻¹ (79% O and 14% Mo) and 1.08 from that at 57 cm⁻¹ (77% Ag and 13% Mo). The polar vibrations' mean frequency, weighted by what each adds and taken over inverse squares, is 101 cm⁻¹.", "Optical vibrations at Γ, without the longitudinal shift, run from 41 to 924 cm⁻¹, and number 63. The lowest one's kinetic energy is 95% Ag, and the highest one's 89% O and 11% Mo. With the field that a long polar wave brings, the highest frequency in any direction is 942 cm⁻¹."]}, "run_times": {"this_calculation": ["Our DFT code, r²SCAN+D4 finite-difference Γ-point phonons with their ground state (22 atoms, 64 k-points): 5.6 min on 16 vCPUs (AMD EPYC).", "Our DFT code, r²SCAN DFPT permittivity and Born charges with their ground state (22 atoms, 64 k-points, further k-points of its own for the field's response): 20 s on 16 vCPUs (AMD EPYC).", "Together these used 95 vCPU-minutes."]}}